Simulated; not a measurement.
{"fragment": "AlFI2", "formula": "AlFI2", "face": "NiAl(110)", "about": "Part of a network of reactions for the thermal atomic layer deposition of NiAl on itself. The slab was cut from the crystal at rev-vdW-DF2's lattice (a = 2.881 Å), and is 6.2 Å thick, with its lowest 50% of atoms held and Al and Ni outermost. In rev-vdW-DF2 it had the lowest surface energy of 8 endings of 5 low-index faces that aren't polar, each in its smallest cell, at chemical potentials midway between those of the film's equilibria with its two neighbouring solids. In rev-vdW-DF2's tests of this slab with Cl, CO and an adatom, a finer k-mesh than the energies' moved an energy of adsorption by up to 0.02 eV (1.2%), a wider cell (where the site was the same) by 0.01 eV (1.1%), and more held layers by 0.04 eV (2.9%), where the percentages are of those energies' mean size.", "method": "Plane-wave PAW DFT. rev-vdW-DF2 made the structures and vibrations, from starts that learned potentials proposed, and r²SCAN+rVV10, optB88-vdW and RPBE are single points on those structures. optB88-vdW is close kin to rev-vdW-DF2, so their agreement shows little, and RPBE has no dispersion, so it binds large fragments too weakly. A star marks what is adsorbed. Each fragment is alone in its cell on a clean face, where a film that grows is crowded and rough. Energies are electronic, with no zero-point energy unless they say so. The slab is Al32Ni32, with its lowest 32 atoms held, in a cell of 0.94 nm² by 22.5 Å, with a dipole correction. Its k-mesh is 2×2 shifted for structures and 3×3 for energies, which are extrapolated from a Gaussian smearing of 0.2 eV. Each energy had a search for lower electronic states. rev-vdW-DF2's also tested for a magnet, and the other methods have spin only where it found one. Free molecules and solids were relaxed in rev-vdW-DF2 too, in cells and meshes of their own, and each method has one cutoff for them and the slab. Atoms count as bonded within 1.22 times the sum of their covalent radii plus 0.1 Å, and hollows of different stacking aren't told apart. Wavenumbers are with the slab held still, so by the reduced mass the stretch of a bond to one of its atoms is too low, by up to about half where that atom is much the lighter.", "search": "The learned potential PET-MAD relaxed 112 starts, which were made by docking it at random sites. It then tried 64 changes to the lowest. Another learned potential relaxed 144 more starts. DFT relaxed 8 of the proposed structures.", "known_errors": ["Against 9 binding energies of H, O and small molecules on Ru, Rh and Ir, derived from measurements, the mean absolute error was 0.33 eV (29% of the mean size) in rev-vdW-DF2, 0.49 (43%) in r²SCAN+rVV10, 0.33 (29%) in optB88-vdW and 0.29 (25%) in RPBE. In rev-vdW-DF2, all of them were too strong. RPBE's error is mostly that of NH₃ and two alkanes, which it binds too weakly or not at all. In rev-vdW-DF2, 7 differences between them of over 0.2 eV (0.61 on average) were 25% off, and 100% had the right sign. So rev-vdW-DF2 missed our pass mark (0.2 eV and 25%, with differences under 50% off and 85% right in sign). Trends between faces are barely tested. No measured case had a halogen, a precursor or a large ligand, or was on Mo or a compound.", "In all 26 whole reactions that were checked against tabulated enthalpies (of metal halides, carbonyls and RuO₄), all four methods put the way from the gaseous precursor to the film too far uphill, by a mean 1.6 to 1.9 eV a molecule (47% to 57% of the mean size). Their spread doesn't show this error, and how it's shared among the steps is unknown.", "A random 75 early fragments were searched again, about three times as hard and from another seed. In rev-vdW-DF2 that found a state over 0.1 eV lower (3% of a mean formation energy) in 6 of them, by at most 0.8 eV. The larger ones among them had had about 50 to 65 starts on PET-MAD, where later ones have 112."], "first_starts_that_became_something_else_on_PET-MAD": {"AlFI* + I*": 65, "AlF* + 2 I*": 3}, "adsorption_energy_eV": {"reaction": "AlFI2(g) → AlFI2*", "rev-vdW-DF2": -2.18, "r²SCAN+rVV10": -2.53, "optB88-vdW": -2.13, "RPBE": -1.05, "range": "1.48 eV, 75% of their mean size (0.40 eV without RPBE)", "signs": "agree"}, "formation_energy_eV": {"reaction": "Al(solid) + HF(g) + 2 HI(g) → AlFI2* + 1.5 H2(g)", "rev-vdW-DF2": -5.21, "r²SCAN+rVV10": -5.68, "optB88-vdW": -5.44, "RPBE": -4.0, "range": "1.68 eV, 33% of their mean size (0.47 eV without RPBE)", "signs": "agree"}, "desorption": {"about": "Whole, by detailed balance with an ideal gas, assuming that every collision sticks with no barrier, on 15 sites a nm². It may react sooner. The adsorbate's atoms vibrate harmonically on a rigid slab, with imaginary modes and those under 50 cm⁻¹ raised to that, which understates the entropy of what is loosely bound.", "°C": [200, 300, 400], "rev-vdW-DF2_zero_point_change_on_adsorbing_eV": 0.01, "free_energy_of_adsorption_at_10_Pa_eV": {"rev-vdW-DF2": [-0.8, -0.53, -0.26], "r²SCAN+rVV10": [-1.16, -0.89, -0.62], "optB88-vdW": [-0.75, -0.48, -0.21], "RPBE": [0.32, 0.6, 0.87]}, "log10_rate_constant_per_s": {"rev-vdW-DF2": [-4.9, -1.0, 1.7], "r²SCAN+rVV10": [-8.7, -4.2, -1.0], "optB88-vdW": [-4.3, -0.6, 2.0], "RPBE": [7.1, 8.9, 10.1], "range": [15.8, 13.1, 11.1], "range_without_RPBE": [4.4, 3.6, 3.0]}}, "in_rev-vdW-DF2": {"bonded": "Al to 2 Al and 2 Ni; F to 1 Al; I to 2 Al and 2 Ni", "bonds_to_the_slab_Å": {"Al1–Ni(s)": [2.3, 2.6], "Al1–Al(s)": [2.76, 2.94], "F2–Al(s)": [1.97], "I3–Ni(s)": [2.67, 2.74], "I3–Al(s)": [2.94, 3.09]}, "own_bonds_Å": {"Al1–F2": 1.8, "Al1–I4": 2.49}, "bader_charge_e": -0.21, "bader_charges_e": {"Al1": 1.84, "F2": -0.96, "I3": -0.39, "I4": -0.7}, "work_function_eV": {"clean": 4.89, "with_it": 4.95}, "d_band_centre_of_the_bonded_atoms_when_clean_eV": -1.53, "largest_move_of_a_slab_atom_Å": 0.19, "wavenumbers_cm-1": "22 25 29 65 86 94 121 159 181 253 417 538", "poses_and_their_eV_above_it_on_the_structures_mesh": [["Al to 2 Al and 2 Ni; F to 1 Al; I to 2 Al and 2 Ni", 0.0], ["Al to 1 Al and 1 Ni; F to 1 Al; I to 1 Al", 0.17], ["Al to 2 Al and 1 Ni; F to 1 Al; I to 1 Al and 1 Ni", 0.19]], "structure_Å": "Al1 0.00 0.00 1.87; F2 -1.26 1.27 2.07; I3 1.92 2.78 2.11; I4 0.83 -0.83 4.07; Al(s) -1.48 1.54 0.13; Al(s) 2.02 -0.94 -0.04; Ni(s) -0.51 -0.90 -0.19; Ni(s) 1.08 1.35 -0.07; Al(s) 0.25 3.87 -0.05; Al(s) 3.67 1.44 -0.06; Ni(s) 2.84 3.87 -0.15"}, "doubts": ["Some of these results are doubtful; see the notes after them."], "notes_on_the_results": {"doubts": ["It is 0.17 eV higher in rev-vdW-DF2 in the lowest pose found with no bond past the usual limit.", "In DFT 1 of its 8 starts didn't stay whole, and the lowest of those became AlFI* + I*, so this minimum may be a high and short-lived one, whose energy is no guide to how strongly the face binds it."]}, "run_times": ["a search for a fragment's poses with the learned potential PET-MAD (68 atoms): 553 s on 16 vCPUs (AMD EPYC).", "relaxations with a learned potential, and not DFT (68 atoms): 6 s on one shared H100.", "rev-vdW-DF2 relaxation of a slab, 9 runs (64 to 68 atoms): 23 to 133 s each on 16 vCPUs (AMD EPYC, Intel Xeon).", "rev-vdW-DF2 single point on a slab, with a search for lower electronic states, 3 runs (64 to 68 atoms): 11 to 240 s each on 16 vCPUs (AMD EPYC).", "r²SCAN+rVV10 single point on a slab, with a search for lower electronic states, 2 runs (64 to 68 atoms): 71 to 107 s each on 16 vCPUs (AMD EPYC, Intel Xeon).", "optB88-vdW single point on a slab, with a search for lower electronic states, 2 runs (64 to 68 atoms): 18 to 34 s each on 16 vCPUs (AMD EPYC).", "RPBE single point on a slab, with a search for lower electronic states, 2 runs (64 to 68 atoms): 17 to 34 s each on 16 vCPUs (AMD EPYC).", "rev-vdW-DF2 force constants of an adsorbate by finite differences in the DFT code (68 atoms): 185 s on 16 vCPUs (AMD EPYC)."]}